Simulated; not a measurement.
{"formula": "Ag3TcI2Cl6", "space_group": "C2/m", "property": "electric field gradients and quadrupole couplings", "method": {"name": "r²SCAN+rVV10", "program": "dft", "known_error": "In our tests on 74 crystals, none a known magnet or with a U, 83 quadrupole couplings lay typically 10% from the measured ones, but small ones can be far off, and in four salts with nearly degenerate d orbitals Fe's Mössbauer splittings were mostly 1.6 to 3 times too large."}, "notes": ["The gradients are for atoms at rest. Vzz is the tensor's principal value of largest size. A coupling is the size of eQVzz/h, for the isotope's tabulated quadrupole moment Q (Stone, IAEA, INDC(NDS)-0833, 2021). A site's number counts its element's sites in the structure's order.", "Spin–orbit coupling is left out, which can move the gradients at and beside I. In our tests it moved some heavy elements' by next to nothing, and Bi's in Bi₂Se₃ by over half.", "The gradients are those of the magnetic state, whose order, uneven filling of the orbitals or slight distortion can give a site a gradient or an asymmetry that the structure's symmetry forbids. Where it makes a site's atoms differ, the largest is given. An NQR line leaves out the hyperfine field of that order, which would split it.", "The remaining notes are on the crystal's structure and ground state.", "Without a U, r²SCAN+rVV10 can turn an insulating oxide or halide with moments into a metal.", "r²SCAN+rVV10 can give a metal moments that are too large, or that the real one lacks, and can choose the wrong order."], "caution": "Some of these results are doubtful; see the notes after them.", "structure": {"cell": {"a": 14.141, "b": 7.359, "c": 5.866, "beta": 90.99}, "sites": [["Ag", "2a", 0, 0, 0], ["Ag", "4f", 0.25, 0.25, 0.5], ["Tc", "2d", 0, 0.5, 0.5], ["I", "4i", 0.1852, 0, 0.1849], ["Cl", "4i", 0.3691, 0, 0.7391], ["Cl", "8j", 0.0743, 0.2713, 0.7216]], "relaxed_in": "r²SCAN+rVV10", "starting_structure": "a calculated one from the Alexandria database"}, "values": {"sites": {"Ag1": {"Vzz_1e21_V_per_m2": -3.17, "asymmetry": 0.05}, "Ag2": {"Vzz_1e21_V_per_m2": -3.1, "asymmetry": 0.95}, "Tc": {"Vzz_1e21_V_per_m2": -1.45, "asymmetry": 0.0, "isotope": "99Tc", "quadrupole_coupling_size_MHz": 4.53, "highest_NQR_line_MHz": 0.755}, "I": {"Vzz_1e21_V_per_m2": -37.8, "asymmetry": 0.58, "isotope": "127I", "quadrupole_coupling_size_MHz": 628, "highest_NQR_line_MHz": 178}, "Cl1": {"Vzz_1e21_V_per_m2": 11.3, "asymmetry": 0.04, "Vzz_axis": "towards a neighbouring Tc", "isotope": "35Cl", "quadrupole_coupling_size_MHz": 22.4, "highest_NQR_line_MHz": 11.2}, "Cl2": {"Vzz_1e21_V_per_m2": 13.6, "asymmetry": 0.84, "Vzz_axis": "towards a neighbouring Tc", "isotope": "35Cl", "quadrupole_coupling_size_MHz": 26.8, "highest_NQR_line_MHz": 14.9}}}, "ground_state": {"method": "r²SCAN+rVV10", "program": "dft", "energy_above_hull_meV_per_atom": 24, "magnetic_order": "ferromagnetic", "kind_of_order_is_decided_in_this_method": false}, "notes_on_the_results": {"notes": ["By Löwdin's projections, Cl1's p orbital along the axis of Vzz holds 1.66 electrons, and the two across it 1.87 each on average; Cl2's p orbital along the axis of Vzz holds 1.66 electrons, and the two across it 1.89 each on average. These counts move charge from anions to cations, so they compare only between sites with like neighbours, and to about 0.03 electron. In our tests such counts followed large changes of a gradient, but not always those of about 10%.", "At Ag1, Ag2, Tc and I, a coarser mesh of k-points may change the gradient by up to a quarter, or by 0.04 × 10²¹ V/m² where it is small.", "Where the asymmetry is near 1, Vzz's sign and axis say little.", "The remaining notes are on the crystal's structure and ground state.", "The magnetic order is undecided, since the lowest states are too close to rank with confidence.", "The ground state's Fermi level lies about 0.5 eV below a gap of about 0.4 eV, with 1 hole between them for every 12 atoms."]}, "run_times": {"this_property": ["r²SCAN+rVV10 single point with electric field gradients, 2 runs (12 atoms, spin-polarised): 61 s (336 k-points) and 91 s (720 k-points) on 16 vCPUs.", "r²SCAN+rVV10 single point (12 atoms, 480 k-points, spin-polarised): 1.7 min on 16 vCPUs (Intel Xeon).", "Together these used 67 vCPU-minutes."]}}